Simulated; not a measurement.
{"formula": "Na3MnTi2Te6", "space_group": "C2/m", "property": "effective masses", "method": {"name": "r²SCAN+rVV10 without spin–orbit coupling or phonons, as the bare bands' conductivity masses, averaged over each edge's carriers at 300 K", "program": "The DFT code and BoltzTraP2 26.3.1", "known_error": "Our tests don't cover masses that fail their checks, or that are from a gap under 0.1 eV."}, "notes": ["The remaining notes are on the crystal's structure and ground state.", "r²SCAN+rVV10 can choose the wrong magnetic order, or give one to a crystal that really has none."], "caution": "Some of these results are doubtful; see the notes after them.", "values": {"electron_mass_mₑ": null, "hole_mass_mₑ": null}, "structure": {"cell": {"a": 7.13, "b": 12.207, "c": 7.768, "beta": 107.84}, "sites": [["Na", "2a", 0, 0, 0], ["Na", "4g", 0, 0.3275, 0], ["Mn", "2d", 0, 0.5, 0.5], ["Ti", "4h", 0, 0.1514, 0.5], ["Te", "4i", 0.2375, 0, 0.7284], ["Te", "8j", 0.2365, 0.3299, 0.7058]], "relaxed_in": "r²SCAN+rVV10", "starting_structure": "a calculated one from the Alexandria database"}, "ground_state": {"method": "r²SCAN+rVV10", "program": "dft", "energy_above_hull_meV_per_atom": 19, "magnetic_order": "ferromagnetic", "kind_of_order_is_decided_in_this_method": false}, "notes_on_the_results": {"notes": ["Carrier masses, by BoltzTraP2 on the DFT code's bands in r²SCAN+rVV10 without spin–orbit coupling, whose gap is 0.05 eV. They are averaged over the carriers in all of a band edge's valleys at 300 K, with one relaxation time. Below, k is in the reciprocal axes of the conventional cell. The figures in these notes are only a guide, and aren't given as values.", "Electrons, whose edge lies at a point near k = (0.54, 0, −0.38): 0.52 mₑ at 7° from a, 1.81 at 7° from the normal to the ab plane and 5.75 along b, with a harmonic mean of 1.13. Their density-of-states mass, that of one band with both spins which would hold as many carriers as all their valleys do, is 1.45 mₑ. At the edge's own wavevector, the next band of its spin lies 0.35 eV higher. Among the states within 0.1 eV of the edge, that vertical distance falls to about 0.21 eV. The other spin's edge lies about 0.38 eV higher.", "Holes, whose edge lies at the zone-boundary point k = (0, 1, 0): 0.20 mₑ along a, 0.82 along b and 0.97 normal to the ab plane, with a harmonic mean of 0.42. Their density-of-states mass, that of one band with both spins which would hold as many carriers as all their valleys do, is 0.31 mₑ. At the edge's own wavevector, the next band of its spin lies 0.47 eV lower. Among the states within 0.1 eV of the edge, that vertical distance falls to about 0.35 eV. The other spin's edge lies about 0.23 eV lower.", "With a gap under 0.1 eV the masses are unsure, since a slight error in the levels could close it, or change a light mass greatly.", "The remaining notes are on the crystal's structure and ground state.", "The magnetic order is undecided, since the lowest states are too close to rank with confidence.", "Calculated moments can open a gap as narrow as this crystal's in one that is really a metal, as r²SCAN's do in TaSe₂, though a real gap may also be wider."]}, "run_times": {"this_property": ["r²SCAN+rVV10 single point with band energies, 7 runs (12 atoms, 336 k-points, spin-polarised): from 46 s (bands at 107 k-points) to 1.8 min (bands at 290 k-points) on 16 vCPUs (Intel Xeon), summing to 8.4 min.", "BoltzTraP2, band interpolation and Boltzmann transport (12 atoms, 11 bands, 660 irreducible k-points): 39 s on 4 vCPUs (AMD EPYC).", "Together these used 2.3 vCPU-hours."]}}